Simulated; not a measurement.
{"formula": "C15H10F2O", "space_group": "P-1", "property": "Bader charges", "method": {"name": "r²SCAN+rVV10, with Bader's analysis of the density", "program": "our DFT code", "known_error": "In our tests on over 100 crystals, our DFT code's and VASP's mean charges of an element differed by 0.01 e in the median, and by about 0.3 e at most, in perchlorates, where our DFT code's match a calculation with all the electrons."}, "notes": ["Sites are numbered by element in the order of the structure's list, and are given only where an element's atoms differ by 0.05 e or more.", "A Bader charge is not an oxidation state: in a salt it's usually smaller, and in an alloy it also counts how the atoms share the space.", "Our own script averages the atoms' charges, and gives any maximum of the density on a bond between two like atoms of a non-metal or metalloid to those atoms.", "The remaining notes are on the crystal's structure and ground state.", "In a crystal of molecules, the gap in r²SCAN+rVV10 was typically 35 to 45% narrower than by G₀W₀ in our tests."], "structure": {"cell": {"a": 5.989, "b": 7.012, "c": 13.17, "alpha": 95.93, "beta": 93.88, "gamma": 99.87}, "sites": [["C", "2i", 0.0132, 0.3168, 0.3014], ["C", "2i", 0.0401, 0.7341, 0.6017], ["C", "2i", 0.0532, 0.1871, 0.8981], ["C", "2i", 0.0736, 0.2135, 0.7959], ["C", "2i", 0.1232, 0.2575, 0.5765], ["C", "2i", 0.1407, 0.3065, 0.4809], ["C", "2i", 0.1551, 0.7231, 0.7786], ["C", "2i", 0.2452, 0.2218, 0.9673], ["C", "2i", 0.2629, 0.8223, 0.588], ["C", "2i", 0.2872, 0.2757, 0.7618], ["C", "2i", 0.3205, 0.307, 0.6531], ["C", "2i", 0.3758, 0.8113, 0.7683], ["C", "2i", 0.4218, 0.8593, 0.6714], ["C", "2i", 0.459, 0.2838, 0.9343], ["C", "2i", 0.4793, 0.3113, 0.8324], ["H", "2i", 0.0362, 0.8178, 0.4015], ["H", "2i", 0.0784, 0.8129, 0.2564], ["H", "2i", 0.1133, 0.8587, 0.0757], ["H", "2i", 0.1835, 0.3891, 0.2906], ["H", "2i", 0.2265, 0.2047, 0.0473], ["H", "2i", 0.3033, 0.3849, 0.4628], ["H", "2i", 0.3135, 0.8604, 0.5143], ["H", "2i", 0.3558, 0.6392, 0.1943], ["H", "2i", 0.3915, 0.6857, 0.0115], ["H", "2i", 0.5042, 0.8448, 0.8324], ["O", "2i", 0.4883, 0.6277, 0.3707], ["F", "2i", 0.1025, 0.6746, 0.8717], ["F", "2i", 0.3661, 0.0496, 0.3408]], "relaxed_in": "r²SCAN+rVV10", "starting_structure": "a measured one from the Crystallography Open Database"}, "values": {"mean_charges_e": {"C": 0.12, "H": 0.08, "O": -1.19, "F": -0.7}, "charges_of_unlike_sites_e": {"C1": 0.02, "C2": 0.03, "C3": -0.03, "C4": -0.04, "C5": -0.05, "C6": -0.03, "C7": 0.48, "C8": -0.04, "C9": 0.03, "C10": -0.04, "C11": 0.99, "C12": 0.05, "C13": 0.48, "C14": -0.04, "C15": -0.04, "H1": 0.06, "H2": 0.07, "H3": 0.05, "H4": 0.12, "H5": 0.05, "H6": 0.12, "H7": 0.1, "H8": 0.07, "H9": 0.07, "H10": 0.09}, "mean_basin_volumes_Å3": {"C": 10.4, "H": 6.3, "O": 17.6, "F": 15.6}}, "ground_state": {"method": "r²SCAN+rVV10", "program": "our DFT code", "energy_above_hull_meV_per_atom": 247, "magnetic_order": "none"}, "notes_on_the_results": {"notes": ["The remaining notes are on the crystal's structure and ground state.", "Its volume ends 11% smaller and its cell's b ends 7% shorter than in the measured structure from which it began. The calculation leaves out thermal and zero-point expansion."]}, "run_times": {"this_property": ["Our DFT code, r²SCAN+rVV10 single point with Bader charges (56 atoms, 80 k-points): 37 s on 16 vCPUs (AMD EPYC)."]}}